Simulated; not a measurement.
{"series": "recombinative desorption, as the site's atoms change (reaction: CH₃* + H* → CH₄(g); crystal: Si; face: (001)-2×1 with rebonded SB steps; cover of the other sites: none; site: the two atoms of the upper terrace's last dimer)", "what_changes": "the site's atoms", "about": "These values are gathered from the members' own records, and the series may have further members that aren't given here. A pair of members is compared in the methods that have both. The methods disagree on it if two put it in opposite orders, each by more than any stated margin, and it's otherwise too close to tell if one is within that margin. Signs are counted likewise. A percentage is null where the mean size is within the margin. Agreement between methods doesn't show that they're right.", "quantities": [{"quantity": "the barrier from the lowest earlier minimum on the surface to the saddle, in eV", "methods_and_checks": ["Plane-wave PAW DFT on slabs in the DFT code, with no zero-point terms. A learned potential proposed the structures, r²SCAN+rVV10 converged them, and any other method is a single point on those. This sort of step missed our check against measurements. Against 6 measured barriers to the desorption of H₂ from Si, Ge and diamond, and of HCl and HBr from Ge, with zero-point terms added and the lowest of our mechanisms for each, r²SCAN+rVV10 was off by 0.33 eV on average (15% of their mean size), and too high in 4. On the same structures the error was 0.34 eV (15%) in HSE06-D3(BJ), 0.43 eV (19%) in rev-vdW-DF2, 0.49 eV (21%) in RPBE. Of 8 differences over 0.3 eV between those cases, r²SCAN+rVV10 had the right sign in 8, and was off by 0.63 eV (39%) on average. Most of the references rest on desorption peaks with an assumed prefactor, and are uncertain by about 15%. The largest misses, on diamond, are each for one mechanism. RPBE has no dispersion term, so can put a state that dispersion binds, as it does a large adsorbed molecule, far too high. The methods' agreement is therefore also counted without it."], "members": [{"member": "at the two atoms of the upper terrace's last dimer (Ge–CH₃ and Ge–H)", "note": "Its own record lists a doubt.", "r²SCAN+rVV10": 2.22, "HSE06-D3(BJ)": 2.24, "rev-vdW-DF2": 1.98, "RPBE": 2.01}, {"member": "at the two atoms of the upper terrace's last dimer (Si–CH₃ and Ge–H)", "note": "Its own record lists a doubt.", "r²SCAN+rVV10": 2.49, "HSE06-D3(BJ)": 2.53, "rev-vdW-DF2": 2.27, "RPBE": 2.3}, {"member": "at the two atoms of the upper terrace's last dimer (Si–CH₃ and Si–H)", "note": "Its own record lists a doubt.", "r²SCAN+rVV10": 2.83, "HSE06-D3(BJ)": 2.83, "rev-vdW-DF2": 2.66, "RPBE": 2.69}], "agreement": {"margin": 0.03, "all methods but RPBE": {"on_each_member's_sign": {"agree": 3, "disagree": 0}, "on_each_pair's_order": {"agree": 3, "disagree": 0}}, "all methods": {"on_each_member's_sign": {"agree": 3, "disagree": 0}, "on_each_pair's_order": {"agree": 3, "disagree": 0}}, "HSE06-D3(BJ) against r²SCAN+rVV10": {"on_each_member's_sign": {"agree": 3, "disagree": 0}, "on_each_pair's_order": {"agree": 3, "disagree": 0}, "mean_difference": 0.02, "mean_absolute_difference_as_percent_of_the_mean_size": 0.8, "mean_absolute_difference_in_changes_between_members_as_percent_of_their_mean_size": 6.6}, "rev-vdW-DF2 against r²SCAN+rVV10": {"on_each_member's_sign": {"agree": 3, "disagree": 0}, "on_each_pair's_order": {"agree": 3, "disagree": 0}, "mean_difference": -0.21, "mean_absolute_difference_as_percent_of_the_mean_size": 8.4, "mean_absolute_difference_in_changes_between_members_as_percent_of_their_mean_size": 11.5}, "RPBE against r²SCAN+rVV10": {"on_each_member's_sign": {"agree": 3, "disagree": 0}, "on_each_pair's_order": {"agree": 3, "disagree": 0}, "mean_difference": -0.18, "mean_absolute_difference_as_percent_of_the_mean_size": 7.2, "mean_absolute_difference_in_changes_between_members_as_percent_of_their_mean_size": 11.5}}}, {"quantity": "the largest rise on the whole way from the reactants to the products, any desorption included, in eV", "methods_and_checks": ["Plane-wave PAW DFT on slabs in the DFT code, with no zero-point terms. A learned potential proposed the structures, r²SCAN+rVV10 converged them, and any other method is a single point on those. This sort of step missed our check against measurements. Against 6 measured barriers to the desorption of H₂ from Si, Ge and diamond, and of HCl and HBr from Ge, with zero-point terms added and the lowest of our mechanisms for each, r²SCAN+rVV10 was off by 0.33 eV on average (15% of their mean size), and too high in 4. On the same structures the error was 0.34 eV (15%) in HSE06-D3(BJ), 0.43 eV (19%) in rev-vdW-DF2, 0.49 eV (21%) in RPBE. Of 8 differences over 0.3 eV between those cases, r²SCAN+rVV10 had the right sign in 8, and was off by 0.63 eV (39%) on average. Most of the references rest on desorption peaks with an assumed prefactor, and are uncertain by about 15%. The largest misses, on diamond, are each for one mechanism. RPBE has no dispersion term, so can put a state that dispersion binds, as it does a large adsorbed molecule, far too high. The methods' agreement is therefore also counted without it."], "members": [{"member": "at the two atoms of the upper terrace's last dimer (Ge–CH₃ and Ge–H)", "note": "Its own record lists a doubt.", "r²SCAN+rVV10": 2.22, "HSE06-D3(BJ)": 2.24, "rev-vdW-DF2": 1.98, "RPBE": 2.01}, {"member": "at the two atoms of the upper terrace's last dimer (Si–CH₃ and Ge–H)", "note": "Its own record lists a doubt.", "r²SCAN+rVV10": 2.49, "HSE06-D3(BJ)": 2.53, "rev-vdW-DF2": 2.27, "RPBE": 2.3}, {"member": "at the two atoms of the upper terrace's last dimer (Si–CH₃ and Si–H)", "note": "Its own record lists a doubt.", "r²SCAN+rVV10": 2.83, "HSE06-D3(BJ)": 2.83, "rev-vdW-DF2": 2.66, "RPBE": 2.69}], "agreement": {"margin": 0.03, "all methods but RPBE": {"on_each_member's_sign": {"agree": 3, "disagree": 0}, "on_each_pair's_order": {"agree": 3, "disagree": 0}}, "all methods": {"on_each_member's_sign": {"agree": 3, "disagree": 0}, "on_each_pair's_order": {"agree": 3, "disagree": 0}}, "HSE06-D3(BJ) against r²SCAN+rVV10": {"on_each_member's_sign": {"agree": 3, "disagree": 0}, "on_each_pair's_order": {"agree": 3, "disagree": 0}, "mean_difference": 0.02, "mean_absolute_difference_as_percent_of_the_mean_size": 0.8, "mean_absolute_difference_in_changes_between_members_as_percent_of_their_mean_size": 6.6}, "rev-vdW-DF2 against r²SCAN+rVV10": {"on_each_member's_sign": {"agree": 3, "disagree": 0}, "on_each_pair's_order": {"agree": 3, "disagree": 0}, "mean_difference": -0.21, "mean_absolute_difference_as_percent_of_the_mean_size": 8.4, "mean_absolute_difference_in_changes_between_members_as_percent_of_their_mean_size": 11.5}, "RPBE against r²SCAN+rVV10": {"on_each_member's_sign": {"agree": 3, "disagree": 0}, "on_each_pair's_order": {"agree": 3, "disagree": 0}, "mean_difference": -0.18, "mean_absolute_difference_as_percent_of_the_mean_size": 7.2, "mean_absolute_difference_in_changes_between_members_as_percent_of_their_mean_size": 11.5}}}, {"quantity": "the reaction energy, in eV", "methods_and_checks": ["Plane-wave PAW DFT on slabs in the DFT code, with no zero-point terms. A learned potential proposed the structures, r²SCAN+rVV10 converged them, and any other method is a single point on those. This sort of step missed our check against measurements. Against 6 measured barriers to the desorption of H₂ from Si, Ge and diamond, and of HCl and HBr from Ge, with zero-point terms added and the lowest of our mechanisms for each, r²SCAN+rVV10 was off by 0.33 eV on average (15% of their mean size), and too high in 4. On the same structures the error was 0.34 eV (15%) in HSE06-D3(BJ), 0.43 eV (19%) in rev-vdW-DF2, 0.49 eV (21%) in RPBE. Of 8 differences over 0.3 eV between those cases, r²SCAN+rVV10 had the right sign in 8, and was off by 0.63 eV (39%) on average. Most of the references rest on desorption peaks with an assumed prefactor, and are uncertain by about 15%. The largest misses, on diamond, are each for one mechanism. RPBE has no dispersion term, so can put a state that dispersion binds, as it does a large adsorbed molecule, far too high. The methods' agreement is therefore also counted without it."], "members": [{"member": "at the two atoms of the upper terrace's last dimer (Ge–CH₃ and Ge–H)", "note": "Its own record lists a doubt.", "r²SCAN+rVV10": 0.92, "HSE06-D3(BJ)": 0.9, "rev-vdW-DF2": 0.6, "RPBE": 0.31}, {"member": "at the two atoms of the upper terrace's last dimer (Si–CH₃ and Ge–H)", "note": "Its own record lists a doubt.", "r²SCAN+rVV10": 1.35, "HSE06-D3(BJ)": 1.36, "rev-vdW-DF2": 1.05, "RPBE": 0.75}, {"member": "at the two atoms of the upper terrace's last dimer (Si–CH₃ and Si–H)", "note": "Its own record lists a doubt.", "r²SCAN+rVV10": 1.76, "HSE06-D3(BJ)": 1.76, "rev-vdW-DF2": 1.54, "RPBE": 1.26}], "agreement": {"margin": 0.03, "all methods but RPBE": {"on_each_member's_sign": {"agree": 3, "disagree": 0}, "on_each_pair's_order": {"agree": 3, "disagree": 0}}, "all methods": {"on_each_member's_sign": {"agree": 3, "disagree": 0}, "on_each_pair's_order": {"agree": 3, "disagree": 0}}, "HSE06-D3(BJ) against r²SCAN+rVV10": {"on_each_member's_sign": {"agree": 3, "disagree": 0}, "on_each_pair's_order": {"agree": 3, "disagree": 0}, "mean_difference": -0.00333, "mean_absolute_difference_as_percent_of_the_mean_size": 0.7, "mean_absolute_difference_in_changes_between_members_as_percent_of_their_mean_size": 3.6}, "rev-vdW-DF2 against r²SCAN+rVV10": {"on_each_member's_sign": {"agree": 3, "disagree": 0}, "on_each_pair's_order": {"agree": 3, "disagree": 0}, "mean_difference": -0.28, "mean_absolute_difference_as_percent_of_the_mean_size": 20.8, "mean_absolute_difference_in_changes_between_members_as_percent_of_their_mean_size": 11.9}, "RPBE against r²SCAN+rVV10": {"on_each_member's_sign": {"agree": 3, "disagree": 0}, "on_each_pair's_order": {"agree": 3, "disagree": 0}, "mean_difference": -0.57, "mean_absolute_difference_as_percent_of_the_mean_size": 42.4, "mean_absolute_difference_in_changes_between_members_as_percent_of_their_mean_size": 13.1}}}]}